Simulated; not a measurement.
{"formula": "Li4Hg", "space_group": "I4/m", "property": "electric field gradients and quadrupole couplings", "method": {"name": "r²SCAN", "program": "dft", "known_error": "These runs use's own PAW data, which differ from the ground state's."}, "notes": ["The gradients are for atoms at rest. Vzz is the tensor's principal value of largest size. A coupling is the size of eQVzz/h, for the isotope's tabulated quadrupole moment Q (Stone, IAEA, INDC(NDS)-0833, 2021).", "Spin–orbit coupling is left out, which can move the gradients at and beside Hg. In our tests it moved some heavy elements' by next to nothing, and Bi's in Bi₂Se₃ by over half.", "We haven't compared a gradient at Hg with measurement, so the known error doesn't cover it."], "caution": "Some of these results are doubtful; see the notes after them.", "structure": {"cell": {"a": 6.42, "c": 4.286}, "sites": [["Li", "8h", 0.2097, 0.3936, 0], ["Hg", "2a", 0, 0, 0]], "relaxed_in": "r²SCAN", "starting_structure": "a calculated one from the Alexandria database"}, "values": {"sites": {"Li": {"Vzz_1e21_V_per_m2": 0.06, "asymmetry": 0.55, "isotope": "7Li", "quadrupole_coupling_size_MHz": 0.054, "highest_NQR_line_MHz": 0.028}, "Hg": {"Vzz_1e21_V_per_m2": 5.0, "asymmetry": 0.0, "Vzz_axis": "along c", "isotope": "201Hg", "quadrupole_coupling_size_MHz": 46.8, "highest_NQR_line_MHz": 23.4}}}, "ground_state": {"method": "r²SCAN", "program": "dft", "energy_above_hull_meV_per_atom": 0, "magnetic_order": "none"}, "notes_on_the_results": {"notes": ["At Li, a coarser mesh of k-points may change the gradient by up to a quarter, or by 0.04 × 10²¹ V/m² where it is small."]}, "run_times": {"this_property": ["r²SCAN single point with electric field gradients (5 atoms, 4,860 k-points): 19 s on 4 vCPUs (Intel Xeon).", "r²SCAN single point with electric field gradients on a coarser k-mesh as a check (5 atoms, 2,592 k-points): 33 s on 4 vCPUs (Intel Xeon).", "Together these used 3.5 vCPU-minutes."]}}